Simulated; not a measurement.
{"formula": "CaV4O8", "space_group": "C2/m", "property": "magnetic ground state among collinear orders", "method": {"name": "r²SCAN+U (U = 1 eV on V)", "program": "dft", "known_error": "On oxides and halides with a U in our tests, it told rightly whether a magnet has a net moment or is an antiferromagnet in 158 of 184, missed measured ordered moments by 0.3 μB on average, and gave an order to 10 of 11 that really have none. Its competing phases and elements may have used any of our builds. Put on one zero, their energies agreed within 0.13 meV per atom in nine of ten, but about one magnetic run in fifty ended in another state."}, "notes": ["The moments are spins alone, and a site's is that within a sphere whose radius is about 0.4 of its atom's shortest bond.", "A label such as V2 counts that element's sites, in the structure's order.", "The polarisation is averaged over about 0.1 eV.", "With a U, an order of the d orbitals can distort a crystal far more than it really does."], "caution": "Some of these results are doubtful; see the notes after them.", "values": {"magnetic_order": "ferromagnetic", "kind_of_order_is_decided_in_this_method": false, "net_moment_μB_per_formula_unit": 6.0, "magnetisation_T": 0.42, "site_moments_μB": {"V2": 1.48, "V3": 1.13, "V1": 1.0, "O1": -0.05}, "spin_polarisation_at_fermi_level_percent": 100, "whole_band_gap_of_the_insulating_spin_eV": 3.57, "list_of_orders": [{"order": "parallel spins", "energy_meV_per_magnetic_atom": 0}, {"order": "spins opposed in none of the V2–V3 pairs at 2.89 Å, none of the V1–V3 pairs at 2.89 Å and all of the V1–V2 pairs at 5.81 Å", "energy_meV_per_magnetic_atom": 0.0}, {"order": "spins opposed in all of the V2–V3 pairs at 2.89 Å, none of the V1–V3 pairs at 2.89 Å and none of the V1–V2 pairs at 5.81 Å", "energy_meV_per_magnetic_atom": 13.8}]}, "structure": {"cell": {"a": 9.873, "b": 6.005, "c": 6.462, "beta": 120.44}, "sites": [["Ca", "2a", 0, 0, 0], ["V", "2c", 0, 0, 0.5], ["V", "2d", 0, 0.5, 0.5], ["V", "4f", 0.25, 0.25, 0.5], ["O", "4i", 0.2202, 0, 0.6765], ["O", "4i", 0.2678, 0, 0.3154], ["O", "8j", 0.0249, 0.2443, 0.3122]], "relaxed_in": "r²SCAN+U (U = 1 eV on V)", "starting_structure": "a calculated one from the Materials Project"}, "ground_state": {"method": "r²SCAN+U", "program": "dft", "energy_above_hull_meV_per_atom": 112}, "notes_on_the_results": {"notes": ["By their coarse meshes of k-points, the list's energies can be several meV off.", "The crystal's relaxation began in space group R-3m with 13 atoms in the primitive cell, and didn't keep that symmetry.", "Another structure of this formula, one from the Materials Project in space group Cm, lies 16 meV per atom below the crystal.", "The magnetic order is undecided, since the lowest states are too close to rank with confidence. One of them has opposed spins and no net moment, and the values are for another.", "This is the lowest state found from 19 collinear starts. The list's distances and energies, per V, are from rougher runs with fewer k-points, on the structure relaxed from parallel spins. With the full k-points, and relaxed only where that promised a gain, the best other state lies within 0.1 meV per V of it. The list leaves out further states, from +14.0 up.", "The electrons with a U may settle in several states, and this is the lowest that a search found in this cell. The orbitals with a U have less symmetry than the starting structure, and the atoms were free to follow. A run that starts from free atoms' orbitals, with high parallel spins, ends instead in another metallic state. That lies 11 meV per atom above the lowest state that a search of the orbitals finds, with both on a starting guess that a learned potential had relaxed and DFT hadn't.", "It is a half-metal, with its gap in the minority spin.", "The crystal comes out as a metal with its U, which suits insulators: a U favours moments, and an order of charges or orbitals that would open a gap can be missed."]}}